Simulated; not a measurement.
{"formula": "Ni4GaGe3", "space_group": "Pmc2_1", "property": "orbital make-up of the electronic states", "method": {"name": "r²SCAN, with Löwdin's projections of the states", "program": "our DFT code", "known_error": "In our tests on 61 crystals, our DFT code and VASP agreed within 0.05 eV on a centre and 1 point on a share nine times in ten, but another choice of orbitals often changes a share by 10 to 60% of itself, and typically moves a centre by 0.1 eV, or by 0.3 for an early metal's d and 0.7 for a metal's p."}, "notes": ["Our DFT code projects the states on free atoms' orbitals, made orthogonal by Löwdin's method, and our own script averages over energy, so counts and shares are approximate.", "A shell's centre is the mean energy of the middle 80% of its filled states, over all its element's atoms, and its marks are the means around their 10% and 90% points. Its count includes its share of the bonds, so a formally empty shell has one too.", "Energies are from the Fermi level, and states are counted down to −12 eV, or −17 for Ga 4s, Ga 4p, Ge 4s and Ge 4p. A shell may have gaps between its marks, so its centre is a mean and needn't be a level. Weight in a distant band can pull a mark far out, and the centre too.", "Densities of states are of both spins, and are converged to about 5%, except beside narrow peaks and in dips. Those at the Fermi level are averaged over about 0.1 eV, so beside a steep edge they take in its tail.", "The rest of the states lies in shells that aren't named, such as most elements' outer s, or in no orbital, as between the atoms. Most metals' empty p shells aren't projected on, so their neighbours' counts and shares take in part of that weight."], "structure": {"cell": {"a": 3.784, "b": 11.4, "c": 4.907}, "sites": [["Ni", "2a", 0, 0.0037, 0], ["Ni", "2a", 0, 0.2026, 0.2382], ["Ni", "2b", 0.5, 0.301, 0.5122], ["Ni", "2b", 0.5, 0.495, 0.7606], ["Ga", "2a", 0, 0.1865, 0.7363], ["Ge", "2a", 0, 0.4281, 0.494], ["Ge", "2b", 0.5, 0.0712, 0.2664], ["Ge", "2b", 0.5, 0.311, 0.0187]], "relaxed_in": "r²SCAN", "starting_structure": "a calculated one from the Materials Project"}, "values": {"filled_shells": {"Ni 3d": {"electrons_per_atom": 8.9, "centre_eV": -2.39, "lower_mark_eV": -4.2, "upper_mark_eV": -1.0}, "Ga 4s": {"electrons_per_atom": 1.2, "centre_eV": -6.94, "lower_mark_eV": -10.3, "upper_mark_eV": -3.0}, "Ga 4p": {"electrons_per_atom": 2.2, "centre_eV": -4.28, "lower_mark_eV": -10.4, "upper_mark_eV": -1.1}, "Ge 4s": {"electrons_per_atom": 1.5, "centre_eV": -9.32, "lower_mark_eV": -11.8, "upper_mark_eV": -4.2}, "Ge 4p": {"electrons_per_atom": 2.9, "centre_eV": -4.32, "lower_mark_eV": -8.4, "upper_mark_eV": -1.2}}, "states_at_the_fermi_level_per_eV_per_atom": 0.4, "mean_states_per_eV_per_atom_in_ranges_from_the_fermi_level": {"−1.5 to 0 eV": 0.79, "−0.3 to 0 eV": 0.45, "0 to 0.3 eV": 0.34, "0 to 1.5 eV": 0.34}, "shares_at_the_fermi_level_percent": {"Ni 3d": 58, "Ge 4p": 25, "Ga 4p": 7, "Ge 4s": 4, "Ga 4s": 1, "the rest": 4}, "states_at_the_fermi_level_per_eV_per_atom_of_its_element": {"Ni 3d": 0.47, "Ga 4s": 0.041, "Ga 4p": 0.23, "Ge 4s": 0.045, "Ge 4p": 0.26}}, "ground_state": {"method": "r²SCAN", "program": "our DFT code", "energy_above_hull_meV_per_atom": 20, "magnetic_order": "none"}, "notes_on_the_results": {"notes": ["Within 1.5 eV of the Fermi level the density of states, per eV and atom and averaged over about 0.1 eV, is highest (1.95) at the lower end of that range. Within 1.5 eV of the Fermi level it is lowest (0.31) at the upper end of that range."]}, "run_times": {"this_property": ["Our DFT code, r²SCAN single point with density of states (16 atoms, 189 k-points, 1,428-point k-mesh for the density of states): 5.0 min on 16 vCPUs (Intel Xeon)."]}}